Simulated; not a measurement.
{"formula": "ScV(PO4)2", "space_group": "C2/m", "property": "lattice thermal conductivity", "of": {"temperature_K": 600}, "method": {"name": "the phonons' Boltzmann equation with three-phonon, four-phonon and isotope scattering but none by spins, and wave-like tunnelling between branches, on forces from r²SCAN+U", "program": "The DFT code, phono3py 4.13 and FourPhonon 1.3, with our own scripts for the force constants", "known_error": "In our test of r²SCAN near 300 K on 44 crystals that are bonded in three dimensions, it lay typically 13% above single crystals' measured values and 50% above polycrystals', and one in ten was off by a factor of 2. None of those was a metal or a magnet, or held hydrogen."}, "notes": ["The crystal is taken as perfectly ordered, and any mixing of its elements on one kind of site, as in a solid solution, would usually lower the conductivity, and greatly if their masses differ widely.", "The conductivity is a mean over directions, for the perfect lattice as it is at 0 K, whether or not that survives to this temperature.", "The force constants were fitted to the forces in 58 randomly displaced supercells, with Born charges found by perturbation theory with PBEsol+U, on the crystal as relaxed in that, with a U of 2.4 eV on V.", "The strongest bonds set the cubic forces' share, which says little of a loosely held atom.", "The carriers' medians are weighted by the heat that each mode carries, and that of the free path needn't be the product of the other two. These medians follow whichever modes still carry the heat, so more scattering can raise them.", "Branches are counted from the lowest at each wavevector.", "The phonons' mesh has 630 wavevectors, and a listed mode's share of the heat is that of all its equivalent wavevectors together. The modes nearest Γ also stand for the longer waves that the mesh misses, so their shares, and those of the lowest frequencies, depend on the mesh.", "Tunnelling between branches is in the conductivity, and is left out of the shares of the heat and of the medians.", "An element's sites are numbered in the order in which the structure lists them.", "The heat capacity and the diffusivity too are the vibrations' alone.", "Wavevectors q are in the reciprocal axes of the conventional cell.", "The remaining notes are on the crystal's structure and ground state.", "In our tests on oxides, the gap in r²SCAN with a U missed measured ones by 0.5 eV on average, and was about as often too wide as too narrow.", "r²SCAN+U can choose the wrong magnetic order, or give one to a crystal that really has none."], "values": {"conductivity_W_per_m_K": 6.0, "conductivity_by_axis_W_per_m_K": {"a": 4.9, "b": 7.6, "c": 5.6}, "isotopically_pure_conductivity_W_per_m_K": 6.0, "conductivity_in_100_nm_grains_W_per_m_K": 4.8, "conductivity_by_axis_within_one_100_nm_grain_W_per_m_K": {"a": 3.8, "b": 6.1, "c": 4.5}, "frequency_below_which_heat_is_carried_in_100_nm_grains_cm-1": {"50%": 115, "90%": 321}, "percent_of_heat_by_the_lowest_three_branches_in_100_nm_grains": 66, "lattice_thermal_diffusivity_mm2_per_s": 1.9, "isochoric_heat_capacity_MJ_per_m3_K": 3.18, "heat_carriers": {"median_free_path_nm": 16, "median_speed_km_per_s": 3.9, "median_lifetime_ps": 3.5, "percent_of_heat_capacity_that_carries_half_the_heat": 1.1}, "frequency_below_which_heat_is_carried_cm-1": {"50%": 96, "90%": 274}, "percent_of_heat_by_frequency_cm-1": {"0 to 50": 20, "50 to 100": 33, "100 to 150": 21, "150 to 200": 9, "200 to 250": 5, "250 to 300": 3, "300 to 350": 2, "350 to 400": 2, "400 to 450": 1, "over 450": 4}, "percent_of_heat_by_branch": {"1": 27, "2": 24, "3": 22, "4": 4, "5": 2, "6": 2, "7 to 36": 18}, "modes_that_carry_the_most_heat": [{"branch": 1, "at": "q = (0, 1/9, 1/7)", "equivalent_wavevectors": 4, "frequency_cm-1": 42, "speed_km_per_s": 4.1, "lifetime_ps": 32, "percent_of_heat": 2.9}, {"branch": 3, "at": "q = (0, 1/9, 0)", "equivalent_wavevectors": 2, "frequency_cm-1": 64, "speed_km_per_s": 8.9, "lifetime_ps": 10, "percent_of_heat": 2.4}, {"branch": 3, "at": "q = (1/5, 0, 0)", "equivalent_wavevectors": 2, "frequency_cm-1": 56, "speed_km_per_s": 6.7, "lifetime_ps": 13, "percent_of_heat": 2.2}, {"branch": 3, "at": "q = (0, 0, 1/7)", "equivalent_wavevectors": 2, "frequency_cm-1": 49, "speed_km_per_s": 6.5, "lifetime_ps": 17, "percent_of_heat": 2.2}, {"branch": 1, "at": "q = (1/5, 1/9, 0)", "equivalent_wavevectors": 4, "frequency_cm-1": 46, "speed_km_per_s": 4.2, "lifetime_ps": 21, "percent_of_heat": 2.1}, {"branch": 3, "at": "q = (1/5, 1/9, 0)", "equivalent_wavevectors": 4, "frequency_cm-1": 82, "speed_km_per_s": 7.7, "lifetime_ps": 5.5, "percent_of_heat": 1.9}, {"branch": 2, "at": "q = (0, 0, 1/7)", "equivalent_wavevectors": 2, "frequency_cm-1": 36, "speed_km_per_s": 4.9, "lifetime_ps": 22, "percent_of_heat": 1.7}, {"branch": 1, "at": "q = (0, 1/9, 0)", "equivalent_wavevectors": 2, "frequency_cm-1": 29, "speed_km_per_s": 4.1, "lifetime_ps": 32, "percent_of_heat": 1.6}], "heat_capacity_weighted_anharmonic_linewidth_percent_of_frequency": 2.8, "cubic_forces_at_classical_thermal_displacements_percent_of_harmonic": 19, "four_phonon_percent_of_heat_carrying_phonons_scattering": 8, "tunnelling_percent_of_conductivity": 9}, "structure": {"cell": {"a": 7.895, "b": 5.27, "c": 6.491, "beta": 90.73}, "sites": [["Sc", "2a", 0, 0, 0], ["V", "2c", 0, 0, 0.5], ["P", "4i", 0.3519, 0, 0.7425], ["O", "4i", 0.2413, 0, 0.5491], ["O", "4i", 0.2523, 0, 0.9401], ["O", "8j", 0.0338, 0.2577, 0.2588]], "relaxed_in": "r²SCAN+U (U = 1 eV on V)", "starting_structure": "a calculated one from the Alexandria database"}, "ground_state": {"method": "r²SCAN+U", "program": "dft", "energy_above_hull_meV_per_atom": 31, "magnetic_order": "antiferromagnetic"}, "notes_on_the_results": {"notes": ["The forces are those of the antiferromagnetic state that was calculated, at 0 K. Its spins or orbitals then have less symmetry than the crystal, so the fit averages the force constants over their domains, and misses the harmonic forces by 0.3%. Heat that the spins carry is left out, and so is their scattering of phonons. That scattering would lower the lattice's part, above all where the spins are disordered. In our test at 300 K, MnF₂, MnO and MnTe, and NiO and Fe₂O₃ with a U, came out at 0.7 to 1.4 times their measured conductivities, but Cr₂O₃ at 3.4 times.", "The conductivity would be 9% higher without four-phonon scattering, and unchanged in the relaxation-time approximation.", "Our own correction for the longest sound waves, which phono3py's mesh samples poorly, gives 12% of the conductivity.", "The grains' walls are taken to scatter every phonon. The conductivity in grains includes 0.57 W/(m K) of tunnelling, which was calculated again with the walls' scattering added to the modes' widths. The values by axis within one grain include tunnelling.", "Tunnelling isn't calculated again for the mean values without four-phonon scattering and with one isotope of each element, but is held at 0.56 W/(m K).", "By the fitted force constants, the lowest optical mode at Γ is 147 cm⁻¹, moving the atoms mostly along b, with 58% of its kinetic energy on O (35% on O2 and 22% on O3) and 40% on Sc; and the lowest mode of the waves that double the cell, at q = (1, 0, 1/2), is 87 cm⁻¹, moving the atoms mostly along b, with 50% of its kinetic energy on Sc, 39% on O (28% on O3 and 11% on O1) and 12% on P. A mode can be low because its atoms are heavy, so these shares needn't show which atom is held most loosely.", "A separate calculation of its harmonic spectrum, by frozen waves, found no imaginary mode at its own wavevectors."]}, "run_times": {"this_property": ["Drawing of randomly displaced supercells: 2 s on 4 vCPUs (AMD EPYC).", "r²SCAN+U single point, 62 runs (spin-polarised): from 30 s (72 atoms, 2×2×2 k-mesh) to 4.4 min (120 atoms, 18 k-points) on 16 vCPUs, summing to 75 min.", "PBEsol+U single point, 3 runs (24 atoms, spin-polarised): from 10 s (45 k-points) to 26 s (160 k-points) on 16 vCPUs (AMD EPYC), summing to 46 s.", "PBEsol+U single point, 2 runs (24 atoms, 24 k-points, spin-polarised, light settings): 12 to 15 s each on 4 vCPUs (AMD EPYC).", "PBEsol+U search for the lowest filling of the orbitals, 2 runs (24 atoms, 12 k-points, spin-polarised, light settings): 7 to 50 s each on 4 vCPUs (AMD EPYC).", "PBEsol+U relaxation (24 atoms, 45 k-points, spin-polarised, 6 steps): 22 s on 16 vCPUs (AMD EPYC).", "PBEsol+U single point with band energies, 2 runs (24 atoms, 160 k-points, spin-polarised): 21 s (bands at 68 k-points) and 36 s (bands at 170 k-points) on 16 vCPUs (AMD EPYC).", "PBEsol+U DFPT permittivity and Born charges with their ground state (24 atoms, 72 k-points, further k-points of its own for the field's response, spin-polarised): 1.9 min on 16 vCPUs (AMD EPYC).", "phono3py and FourPhonon, phonon Boltzmann transport with three-phonon scattering and randomly sampled four-phonon processes, after a fit of force constants to given forces (12 atoms, 630 three-phonon q-points): 5.8 min on 16 vCPUs (AMD EPYC).", "Together these used 23 vCPU-hours."]}}